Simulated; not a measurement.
{"material": "amorphous Si₇₀B₃₀ oxynitride with 31% N", "nominal_atomic_percent": {"B": 11.53, "N": 19.08, "O": 42.48, "Si": 26.91}, "how_its_cells_were_made": "The learned potential PET-MAD-S 1.6 cooled 6 melts of about 102 atoms (starting temperature 4100 to 4500 K) at 110 to 120 K/ps, with its pressure corrected to DFT's, to 45% of their starting temperature, and then to 300 K in a few ps. VASP, in r²SCAN+rVV10 without spin, then relaxed each glass's atoms and volume at 0 K. Springs kept the hot anions from pairing. So fast a quench leaves more disorder than a real glass has, and the composition may really crystallise or unmix.", "cell": "Number 5 of 6. One cell's values scatter about the glass's.", "atoms_in_the_cell": {"B": 11, "N": 19, "O": 42, "Si": 27}, "structure": {"method": "A learned potential's quench, last relaxed in r²SCAN+rVV10 by our DFT code.", "cubic_cell_side_angstrom": 10.861, "positions_angstrom": {"B": [[7.93, 8.89, 8.31], [1.36, 5.84, 2.3], [8.32, 6.4, 7.69], [6.74, 6.26, 5.79], [9.91, 6.08, 1.79], [1.82, 9.53, 4.43], [7.98, 0.45, 4.43], [6.14, 3.98, 4.48], [0.2, 10.4, 8.15], [8.42, 10.37, 10.7], [2.38, 3.84, 1.79]], "N": [[9.85, 4.69, 1.28], [7.95, 7.45, 8.66], [3.81, 9.09, 6.66], [2.79, 8.99, 1.63], [3.11, 6.3, 5.87], [5.68, 1.82, 1.44], [3.19, 9.92, 4.13], [1.48, 8.43, 5.34], [6.17, 2.86, 5.42], [9.58, 5.77, 7.45], [5.66, 5.38, 5.02], [9.47, 0.33, 10.81], [6.47, 7.82, 0.3], [1.71, 5.0, 1.05], [7.69, 2.95, 0.79], [7.74, 9.91, 9.33], [6.87, 7.48, 5.04], [8.86, 3.84, 5.29], [7.82, 1.62, 3.56]], "O": [[0.61, 10.21, 4.23], [4.35, 7.56, 3.58], [7.65, 10.09, 1.0], [2.16, 5.61, 3.35], [1.3, 3.1, 2.27], [5.55, 0.03, 5.08], [0.25, 2.54, 10.8], [9.07, 4.11, 9.58], [1.68, 7.33, 10.38], [7.77, 9.23, 6.96], [5.2, 3.5, 10.09], [6.47, 6.41, 2.56], [4.32, 1.97, 3.73], [0.22, 6.54, 2.35], [0.33, 0.77, 8.72], [8.88, 6.97, 1.77], [3.01, 9.43, 9.25], [3.13, 0.94, 1.57], [5.87, 5.83, 9.31], [0.63, 5.1, 9.52], [3.3, 5.25, 9.7], [5.24, 8.13, 8.73], [4.57, 4.47, 7.55], [2.0, 7.49, 7.87], [3.72, 1.08, 6.08], [0.52, 5.07, 5.35], [5.23, 10.68, 8.14], [9.55, 8.38, 5.3], [1.25, 0.04, 0.16], [0.38, 9.25, 8.93], [7.5, 5.47, 0.28], [6.63, 1.52, 9.59], [6.49, 3.85, 3.18], [3.16, 4.02, 5.23], [7.86, 9.97, 4.27], [5.39, 10.28, 10.61], [5.41, 9.48, 2.31], [10.71, 3.62, 7.44], [8.27, 0.98, 5.71], [7.25, 5.87, 6.93], [3.65, 3.51, 1.78], [10.77, 10.23, 6.82]], "Si": [[4.19, 5.0, 6.08], [1.89, 5.73, 10.29], [4.04, 10.38, 5.56], [0.01, 9.29, 5.51], [3.93, 9.01, 2.85], [7.04, 2.46, 2.33], [2.63, 7.83, 6.41], [0.33, 3.67, 1.06], [2.06, 5.25, 4.96], [7.34, 6.73, 1.25], [4.74, 4.73, 9.16], [10.05, 4.51, 6.19], [5.74, 6.86, 3.89], [8.54, 4.26, 0.24], [7.95, 2.5, 5.15], [6.42, 7.32, 9.5], [0.01, 0.91, 10.34], [7.97, 8.81, 5.41], [2.4, 10.46, 1.12], [4.32, 9.35, 8.26], [6.31, 10.83, 9.34], [6.19, 9.43, 0.89], [6.25, 2.47, 10.81], [5.01, 1.61, 5.16], [4.19, 1.99, 2.16], [1.73, 8.42, 9.16], [10.24, 4.66, 8.59]]}}, "density": {"method": "The volume that VASP's r²SCAN+rVV10 gave after the learned potential's quench.", "known_error": "It was 4% from the measured density (root mean square) in 45 oxide glasses and dense films.", "g_per_cm3": 2.35}, "thermal_conductivity": {"method": "Calculated by the harmonic theory of Allen and Feldman, in r²SCAN+rVV10 without spin, by our plane-wave PAW DFT code. That relaxed the cell's atoms again at its volume, to 0.003 eV/Å, and found its force constants by perturbation theory, at 500 eV and Γ. They were interpolated to 4×4×4 wavevectors, with the long-ranged forces of the Born charges. A mode's diffusivity sums its couplings to the others by the heat flux, and we gave that sum's delta function a Gaussian's standard deviation of 1.8 meV, which is four spacings of the lower half of the modes. The modes have Bose–Einstein statistics, and the structure is frozen at every temperature. Anharmonicity, the long free paths of sound waves, any electrons' heat and a film's interfaces are left out.", "known_error": "It usually reads low, and it failed its check on films. For about 55 bulk oxide glasses at room temperature, it gave a median 0.8 of the measured value, and 0.65 to 1.1 for eight in ten. About a quarter of those were measured as diffusivities, which we multiplied by our own heat capacities. For 19 oxide and nitride films the median was 0.8 too, but that range was 0.5 to 1.6, and it predicted the changes between one laboratory's films no better than assuming none. In–Zn and In–Ga–Zn oxides read 0.45 to 0.75, and no oxide of Hf or Zr could be checked. Other temperatures are nearly unchecked, and the cold values can be much lower still, as Si₃N₄'s was at 100 K.", "at_300_k_w_per_m_k": 0.888, "along_x_y_and_z_at_300_k_w_per_m_k": [0.945, 0.808, 0.91], "by_temperature_w_per_m_k": {"100 K": 0.394, "150 K": 0.574, "200 K": 0.708, "250 K": 0.809, "300 K": 0.888, "400 K": 0.998, "500 K": 1.07, "600 K": 1.12}}, "dielectric_response": {"method": "Perturbation theory in r²SCAN+rVV10 by our DFT code, on a shifted 2×2×2 mesh, with the ions' part from the harmonic modes at Γ. One soft mode can dominate that part in a cell.", "known_error": "These weren't themselves checked against measurements. In 356 oxide cells both constants were a median 2% above those of a method in VASP, whose static constant erred by about 25% against measured oxides. That one was 1.6 to 1.8 times too high for five of nine films with much La or Zr, and only 0.4 to 0.6 of the four highest measured constants, those of Nb₂O₅, SrTa₂O₆, LaLuO₃ and a bismuth borate.", "electronic_dielectric_constant": 2.63, "static_dielectric_constant": 4.73, "mean_born_charges_e": {"B": 2.06, "N": -1.99, "O": -1.69, "Si": 3.19}}, "run_times": ["r²SCAN+rVV10 relaxation, perturbation theory with a field and Allen–Feldman sums in our DFT code (99 atoms): 334 s on 16 vCPUs (AMD EPYC)."]}